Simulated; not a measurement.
{"formula": "Zn2SnSiAs4", "space_group": "I-4", "property": "surface energy and band edges", "of": {"face": "(0 0 1)", "terminations": ["half a plane of As, with ZnSi at 1.33 Å beneath it as cut", "half a plane of As, with ZnSn at 1.51 Å beneath it as cut"]}, "method": {"name": "r²SCAN on a slab, with HSE06 for the band edges that are marked so", "program": "dft", "known_error": "In our tests on ten faces, ionisation energies were on average 0.4 eV off in HSE06 and 0.8 in r²SCAN, and up to 1.1 and 1.7 too low (MgO), and seven faces' affinities 0.3 and 0.4 eV off on average, and up to 0.9 and 1.2; the surface energy is untested."}, "notes": ["The band edges are the crystal's own, and leave out the face's states in the gap, which either side may hold.", "The cut leaves half of one plane on each side, and a face that ends in a whole plane can have very different values.", "The cut breaks 6.1 Zn–As (2.45 to 2.48 Å), 3.0 Si–As (2.37 Å) and 3.0 Sn–As (2.61 Å) bonds per nm², for the two new faces together.", "The slab's two sides differ, so its energy and stress are their means, and any pair of numbers is in the order of the terminations.", "The slab is bare and stoichiometric. A learned potential (PET-OMat) chose its cut and starting positions, from which r²SCAN relaxed it, with its middle held. A reconstruction may have been missed.", "The values leave out spin–orbit coupling."], "caution": "Some of these results are doubtful; see the notes after them.", "structure": {"cell": {"a": 5.733, "c": 11.356}, "sites": [["Zn", "2a", 0, 0, 0], ["Zn", "2c", 0, 0.5, 0.25], ["Sn", "2b", 0, 0, 0.5], ["Si", "2d", 0, 0.5, 0.75], ["As", "8g", 0.2297, 0.2454, 0.8672]], "relaxed_in": "r²SCAN", "starting_structure": "a calculated one from the Open Quantum Materials Database", "slab": {"atoms": 64, "thickness_A": 22.7, "surface_cell": {"a": 5.73, "b": 11.47, "gamma": 90.0}}}, "values": {"mean_surface_energy_J_per_m2": 0.88, "ionisation_energy_eV": [5.4, 5.12], "electron_affinity_eV": [4.42, 4.15], "ionisation_energy_hse06_eV": [5.59, 5.31], "electron_affinity_hse06_eV": [4.22, 3.94], "empty_surface_states_below_conduction_bottom_eV": 0.22, "mean_tensile_surface_stress_averaged_over_directions_N_per_m": 1.0, "outer_atoms_move_out_from_slab_middle_A": [{"As": 0.13}, {"As": 0.06}]}, "ground_state": {"method": "r²SCAN", "program": "dft", "energy_above_hull_meV_per_atom": 7, "magnetic_order": "none"}, "notes_on_the_results": {"notes": ["Relaxing forms new As–As bonds of 2.49 Å.", "It moves Sn atoms by up to 1.1 Å, so the values are of a face that has rearranged, and may no longer end as it was cut.", "Another cut of this face gives 0.87 J/m², as the mean of its two sides.", "Another cut of this face, which the learned potential puts about as low or lower, wasn't calculated to the end or failed a check.", "The remaining notes are on the crystal's structure and ground state.", "At its size, the gap in r²SCAN is typically 20 to 40% too narrow, by our tests, and can be under half the real one."]}, "run_times": {"this_property": ["The learned potential PET-OMat, first guess at the structure, which DFT may not use (8 atoms): 9 s on 4 vCPUs (AMD EPYC).", "The learned potential PET-OMat, screening and relaxations of candidate slabs, 3 runs (at most 128 atoms): from 51 s (1 face) to 6.3 min (14 faces) on 16 vCPUs, summing to 8.6 min.", "r²SCAN single point, 31 runs: from 13 s (24 atoms, 12 k-points, cell with vacuum) to 5.2 min (64 atoms, 48 k-points, cell with vacuum) on 16 vCPUs (AMD EPYC), summing to 39 min.", "r²SCAN single point, 3 runs: from 20 s (8 atoms, 225 k-points) to 37 s (24 atoms, 9 k-points, cell with vacuum) on 4 vCPUs (AMD EPYC), summing to 78 s.", "r²SCAN relaxation in a fixed cell, 12 runs (cell with vacuum): from 40 s (24 atoms, 16 k-points, 5 steps) to 6.7 min (64 atoms, 24 k-points, 9 steps) on 16 vCPUs (AMD EPYC), summing to 22 min.", "r²SCAN single point with band energies, 3 runs (cell with vacuum): from 90 s (40 atoms, 25 k-points, bands at 20 k-points) to 2.9 min (64 atoms, 15 k-points, bands at 22 k-points) on 16 vCPUs (AMD EPYC), summing to 7.2 min.", "r²SCAN single point with band energies, 2 runs (8 atoms, bands at 1 k-point): 7 s (75 k-points) and 9 s (5×5×5 k-mesh) on 4 vCPUs (AMD EPYC).", "HSE06 single point with band energies (8 atoms, 75 k-points, bands at 3 k-points): 29 s on 16 vCPUs (AMD EPYC).", "HSE06 single point, 5 runs (cell with vacuum): from 6.1 min (24 atoms, 9 k-points) to 67 min (48 atoms, 6 k-points) on 16 vCPUs (AMD EPYC), summing to 3.0 h.", "Together these used 69 vCPU-hours.", "These runs were for 6 cuts of its faces together."]}}